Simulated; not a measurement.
{"material": "W(110) on TiSi₂(010) (C54 structure)", "family": "metal films on ceramics with which they would react", "design": {"metal": "W(110)", "substrate": "TiSi2(010)"}, "interface": "W(110) on TiSi₂(010) (C54 structure)", "metal_structure": "bcc", "model": "A clean film on a clean face, at 0 K. It is strained to a common cell with at least six of its atoms to a layer, and never to a smaller one or a multiple of that, even where the two lattices match, so it usually meets the face at many different sites. The work of adhesion is the work to part them, or twice the metal's surface energy if that is less. The contact angle follows from it by the Young–Dupré equation.", "method": "r²SCAN+rVV10 with PAW at 450 eV, in the DFT code. The learned potential PET-MAD searched for the face's reconstruction and the film's placing, and DFT relaxed the lowest that it found, with the ceramic's lower half held and the film's outer layers rigid. There is no dipole correction. Each material's crystal and surface energy, and an insulator's band edges, were calculated once beforehand, and aren't among this design's timed runs.", "check_against_measurements": {"summary": "This method failed its check. On 45 pairs that would react, changes in the work of adhesion were 1.3 J/m² from those of liquid drops, mostly read at second hand, where 0.45 was allowed and predicting none gives 0.94. Under half of the large changes had the right sign. The drops' works were divided by 0.78, for temperature. A real drop lies on the products of its reaction, while this film lies on the unreacted crystal. The angle was not scored, and the height and any barrier are unchecked.", "properties": {}}, "work_of_adhesion_J_per_m2": 4.24, "work_to_part_J_per_m2": 4.24, "work_to_part_before_sides_relax_J_per_m2": 4.63, "work_to_part_by_PET_MAD_J_per_m2": 3.73, "given_back_as_sides_relax_J_per_m2": {"film": 0.13, "ceramic": 0.26}, "contact_angle_degrees": 85, "metal_surface_energy_J_per_m2": 3.91, "ceramic_surface_energy_mean_of_both_faces_J_per_m2": 2.17, "first_layer_above_highest_ceramic_atom_angstrom": 1.82, "first_layer_to_nearest_ceramic_atom": {"W–Si": {"least_angstrom": 2.49, "mean_angstrom": 2.56, "film_atoms": 17, "film_atoms_near_the_least": 17, "near_means_within_angstrom": 0.35}, "W–Ti": {"least_angstrom": 2.65, "mean_angstrom": 3.02, "film_atoms": 17, "film_atoms_near_the_least": 10, "near_means_within_angstrom": 0.35}}, "in_the_top_angstrom_of_a_cell_of_the_bare_face": "1 Si and 1 Ti", "area_angstrom2": 121.9, "film_principal_strains": [0.0177, -0.0033], "angle_as_laid_between_film_shortest_in_plane_bond_and_face_shortest_repeat_degrees": 15.7, "k_mesh": [3, 2, 1], "crystals": ["TiSi₂ is indexed in Fddd, with a = 4.771 Å, b = 8.210 Å, c = 8.514 Å, as DFT relaxed it. It started from the Crystallography Open Database's entry 1532210, which PET-MAD relaxed first."], "structure_relaxed_by_PET_MAD": {"cell_angstrom": [[-9.541, 0.0, 0.0], [2.385, -12.771, 0.0], [0.0, 0.0, 26.831]], "elements": ["Si", "Si", "Si", "Si", "Si", "Si", "Ti", "Ti", "Ti", "Ti", "Ti", "Ti", "Si", "Si", "Si", "Si", "Si", "Si", "Si", "Si", "Si", "Si", "Si", "Si", "Ti", "Ti", "Ti", "Ti", "Ti", "Ti", "Si", "Si", "Si", "Si", "Si", "Si", "Si", "Si", "Si", "Si", "Si", "Si", "Ti", "Ti", "Ti", "Ti", "Ti", "Ti", "Si", "Si", "Si", "Si", "Si", "Si", "Si", "Si", "Si", "Si", "Si", "Si", "Ti", "Ti", "Ti", "Ti", "Ti", "Ti", "Si", "Si", "Si", "Si", "Si", "Si", "W", "W", "W", "W", "W", "W", "W", "W", "W", "W", "W", "W", "W", "W", "W", "W", "W", "W", "W", "W", "W", "W", "W", "W", "W", "W", "W", "W", "W", "W", "W", "W", "W", "W", "W", "W", "W", "W", "W", "W", "W", "W", "W", "W", "W", "W", "W", "W", "W", "W", "W", "W", "W", "W", "W", "W", "W", "W", "W", "W", "W", "W", "W", "W", "W", "W", "W", "W"], "positions_angstrom": [[-2.183, -8.735, 5.5], [-4.568, -4.478, 5.5], [-6.954, -8.735, 5.5], [0.202, -4.478, 5.5], [-2.183, -0.221, 5.5], [-6.954, -0.221, 5.5], [-6.001, -6.438, 6.058], [-8.386, -2.182, 6.058], [-1.23, -6.438, 6.058], [-3.615, -2.182, 6.058], [-3.615, -10.695, 6.058], [1.155, -10.695, 6.058], [-4.711, -8.51, 6.697], [-7.096, -4.253, 6.697], [0.06, -8.51, 6.697], [-2.326, -4.253, 6.697], [-2.326, -12.767, 6.697], [-7.096, -12.767, 6.697], [-3.618, -6.346, 7.199], [-6.004, -2.089, 7.199], [1.152, -6.346, 7.199], [-1.233, -2.089, 7.199], [-1.233, -10.603, 7.199], [-6.004, -10.603, 7.199], [-2.413, -8.492, 8.166], [-4.798, -4.235, 8.166], [-7.184, -8.492, 8.166], [-0.028, -4.235, 8.166], [-0.028, -12.749, 8.166], [-4.798, -12.749, 8.166], [-5.963, -6.385, 8.786], [-8.349, -2.128, 8.786], [-1.193, -6.385, 8.786], [-3.578, -2.128, 8.786], [-3.578, -10.642, 8.786], [1.193, -10.642, 8.786], [-4.784, -8.511, 9.337], [-7.182, -4.255, 9.337], [-0.022, -8.515, 9.371], [-2.399, -4.249, 9.37], [-4.767, -0.008, 9.362], [-0.042, 0.014, 9.364], [-3.599, -6.361, 10.156], [-5.983, -2.118, 10.166], [1.175, -6.393, 10.16], [-1.226, -2.121, 10.16], [-1.196, -10.632, 10.16], [-5.979, -10.637, 10.165], [-2.291, -8.378, 10.927], [-4.707, -4.146, 10.912], [-7.254, -8.608, 10.921], [-0.132, -4.377, 10.939], [-0.017, -12.761, 10.892], [-4.782, -12.758, 10.738], [-5.984, -6.379, 11.058], [-8.504, -2.327, 11.176], [-1.226, -6.379, 11.938], [-3.563, -2.031, 11.815], [-3.461, -10.426, 11.179], [1.142, -10.72, 11.824], [-4.893, -8.504, 12.193], [-7.068, -4.25, 12.191], [0.038, -8.485, 12.298], [-2.466, -4.266, 12.297], [-4.943, 0.017, 12.25], [0.14, -0.003, 12.249], [-4.429, -5.954, 12.775], [-6.988, -1.556, 12.667], [-7.543, -6.798, 12.771], [-1.015, -2.228, 12.816], [-1.403, -10.531, 12.818], [-4.983, -11.196, 12.667], [-6.762, -5.261, 14.677], [-9.451, -6.017, 14.551], [-7.856, -8.28, 14.71], [-6.354, -10.499, 14.658], [-12.046, -6.741, 14.542], [-10.568, -9.007, 14.746], [-8.94, -11.216, 14.5], [-7.517, -13.53, 14.744], [-5.919, -15.746, 14.583], [-14.735, -7.499, 14.678], [-13.198, -9.786, 14.583], [-11.598, -12.0, 14.745], [-10.175, -14.312, 14.501], [-10.935, -3.75, 14.743], [-4.788, -12.764, 14.639], [-12.763, -15.029, 14.653], [-13.646, -4.479, 14.713], [-6.202, -3.738, 16.884], [-8.845, -4.502, 16.847], [-7.318, -6.756, 16.884], [-5.754, -9.022, 16.886], [-11.525, -5.282, 16.87], [-9.973, -7.478, 16.87], [-8.438, -9.772, 16.871], [-6.892, -12.0, 16.88], [-5.348, -14.272, 16.864], [-14.178, -6.004, 16.884], [-12.653, -8.257, 16.848], [-11.089, -10.512, 16.901], [-9.556, -12.766, 16.869], [-8.025, -15.018, 16.901], [-13.765, -11.258, 16.864], [-12.221, -13.531, 16.879], [-10.674, -15.758, 16.871], [-6.751, -5.253, 19.096], [-9.417, -6.004, 19.096], [-7.873, -8.258, 19.096], [-6.33, -10.511, 19.096], [-12.083, -6.755, 19.096], [-10.539, -9.009, 19.096], [-8.996, -11.263, 19.096], [-7.452, -13.516, 19.096], [-5.909, -15.77, 19.096], [-14.749, -7.506, 19.096], [-13.205, -9.76, 19.096], [-11.662, -12.014, 19.096], [-10.118, -14.268, 19.096], [-10.96, -3.75, 19.096], [-4.786, -12.765, 19.096], [-12.784, -15.019, 19.096], [-13.626, -4.502, 19.096], [-6.19, -3.75, 21.331], [-8.856, -4.502, 21.331], [-7.312, -6.755, 21.331], [-5.769, -9.009, 21.331], [-11.522, -5.253, 21.331], [-9.978, -7.506, 21.331], [-8.435, -9.76, 21.331], [-6.891, -12.014, 21.331], [-5.348, -14.268, 21.331], [-14.188, -6.004, 21.331], [-12.644, -8.258, 21.331], [-11.101, -10.511, 21.331], [-9.557, -12.765, 21.331], [-8.014, -15.019, 21.331], [-13.767, -11.263, 21.331], [-12.223, -13.516, 21.331], [-10.68, -15.77, 21.331]]}, "structure_relaxed_by_DFT": {"cell_angstrom": [[-9.541, 0.0, 0.0], [2.385, -12.771, 0.0], [0.0, 0.0, 26.831]], "elements": ["Si", "Si", "Si", "Si", "Si", "Si", "Ti", "Ti", "Ti", "Ti", "Ti", "Ti", "Si", "Si", "Si", "Si", "Si", "Si", "Si", "Si", "Si", "Si", "Si", "Si", "Ti", "Ti", "Ti", "Ti", "Ti", "Ti", "Si", "Si", "Si", "Si", "Si", "Si", "Si", "Si", "Si", "Si", "Si", "Si", "Ti", "Ti", "Ti", "Ti", "Ti", "Ti", "Si", "Si", "Si", "Si", "Si", "Si", "Si", "Si", "Si", "Si", "Si", "Si", "Ti", "Ti", "Ti", "Ti", "Ti", "Ti", "Si", "Si", "Si", "Si", "Si", "Si", "W", "W", "W", "W", "W", "W", "W", "W", "W", "W", "W", "W", "W", "W", "W", "W", "W", "W", "W", "W", "W", "W", "W", "W", "W", "W", "W", "W", "W", "W", "W", "W", "W", "W", "W", "W", "W", "W", "W", "W", "W", "W", "W", "W", "W", "W", "W", "W", "W", "W", "W", "W", "W", "W", "W", "W", "W", "W", "W", "W", "W", "W", "W", "W", "W", "W", "W", "W"], "positions_angstrom": [[-2.183, -8.735, 5.5], [-4.568, -4.478, 5.5], [-6.954, -8.735, 5.5], [0.202, -4.478, 5.5], [-2.183, -0.221, 5.5], [-6.954, -0.221, 5.5], [-6.001, -6.438, 6.058], [-8.386, -2.182, 6.058], [-1.23, -6.438, 6.058], [-3.615, -2.182, 6.058], [-3.615, -10.695, 6.058], [1.155, -10.695, 6.058], [-4.711, -8.51, 6.697], [-7.096, -4.253, 6.697], [0.06, -8.51, 6.697], [-2.326, -4.253, 6.697], [-2.326, -12.767, 6.697], [-7.096, -12.767, 6.697], [-3.618, -6.346, 7.199], [-6.004, -2.089, 7.199], [1.152, -6.346, 7.199], [-1.233, -2.089, 7.199], [-1.233, -10.603, 7.199], [-6.004, -10.603, 7.199], [-2.413, -8.492, 8.166], [-4.798, -4.235, 8.166], [-7.184, -8.492, 8.166], [-0.028, -4.235, 8.166], [-0.028, -12.749, 8.166], [-4.798, -12.749, 8.166], [-5.963, -6.385, 8.786], [-8.349, -2.128, 8.786], [-1.193, -6.385, 8.786], [-3.578, -2.128, 8.786], [-3.578, -10.642, 8.786], [1.193, -10.642, 8.786], [-4.779, -8.524, 9.342], [-7.177, -4.246, 9.345], [-0.007, -8.517, 9.377], [-2.405, -4.253, 9.379], [-4.762, -0.016, 9.375], [-0.034, 0.015, 9.375], [-3.595, -6.368, 10.109], [-5.969, -2.128, 10.188], [1.182, -6.395, 10.102], [-1.226, -2.127, 10.122], [-1.189, -10.637, 10.124], [-5.986, -10.632, 10.184], [-2.275, -8.369, 10.88], [-4.728, -4.184, 10.95], [-7.222, -8.572, 10.95], [-0.131, -4.39, 10.879], [-0.009, -12.764, 10.903], [-4.784, -12.761, 10.707], [-5.982, -6.383, 11.167], [-8.551, -2.332, 11.22], [-1.208, -6.379, 11.882], [-3.59, -2.044, 11.792], [-3.407, -10.426, 11.215], [1.174, -10.717, 11.792], [-4.82, -8.54, 12.14], [-7.124, -4.21, 12.143], [0.023, -8.493, 12.267], [-2.43, -4.261, 12.265], [-4.928, 0.03, 12.215], [0.138, -0.009, 12.221], [-4.144, -6.106, 12.696], [-6.969, -1.56, 12.628], [-7.828, -6.637, 12.695], [-1.108, -2.17, 12.781], [-1.305, -10.581, 12.779], [-4.985, -11.19, 12.63], [-6.785, -5.263, 14.606], [-9.47, -5.993, 14.546], [-7.844, -8.255, 14.623], [-6.354, -10.492, 14.596], [-12.029, -6.754, 14.543], [-10.57, -9.011, 14.706], [-8.923, -11.209, 14.492], [-7.517, -13.526, 14.711], [-5.908, -15.735, 14.56], [-14.716, -7.487, 14.605], [-13.207, -9.786, 14.559], [-11.598, -11.995, 14.709], [-10.19, -14.312, 14.492], [-10.929, -3.739, 14.707], [-4.787, -12.761, 14.596], [-12.759, -15.028, 14.595], [-13.656, -4.494, 14.624], [-6.196, -3.741, 16.812], [-8.849, -4.49, 16.801], [-7.315, -6.748, 16.81], [-5.762, -9.009, 16.812], [-11.535, -5.266, 16.82], [-9.965, -7.485, 16.82], [-8.433, -9.755, 16.808], [-6.888, -11.99, 16.818], [-5.354, -14.268, 16.806], [-14.185, -6.002, 16.81], [-12.651, -8.26, 16.8], [-11.086, -10.512, 16.845], [-9.558, -12.761, 16.816], [-8.029, -15.009, 16.846], [-13.76, -11.254, 16.807], [-12.226, -13.531, 16.817], [-10.682, -15.766, 16.808], [-6.751, -5.248, 19.037], [-9.417, -6.0, 19.037], [-7.873, -8.253, 19.037], [-6.33, -10.507, 19.037], [-12.083, -6.751, 19.037], [-10.539, -9.005, 19.037], [-8.996, -11.258, 19.037], [-7.452, -13.512, 19.037], [-5.909, -15.766, 19.037], [-14.749, -7.502, 19.037], [-13.205, -9.756, 19.037], [-11.662, -12.01, 19.037], [-10.118, -14.263, 19.037], [-10.96, -3.746, 19.037], [-4.786, -12.761, 19.037], [-12.784, -15.014, 19.037], [-13.626, -4.497, 19.037], [-6.19, -3.746, 21.272], [-8.856, -4.497, 21.272], [-7.312, -6.751, 21.272], [-5.769, -9.004, 21.272], [-11.522, -5.248, 21.272], [-9.978, -7.502, 21.272], [-8.435, -9.756, 21.272], [-6.891, -12.009, 21.272], [-5.348, -14.263, 21.272], [-14.188, -6.0, 21.272], [-12.644, -8.253, 21.272], [-11.101, -10.507, 21.272], [-9.557, -12.761, 21.272], [-8.014, -15.014, 21.272], [-13.767, -11.258, 21.272], [-12.223, -13.512, 21.272], [-10.68, -15.766, 21.272]]}, "notes_on_the_results": {"warnings": ["By PET-MAD's energies of known phases, these two would react, by 0.12 eV an atom. This is their contact before any new phase has grown."]}, "run_times": ["search of a film's placings with PET-MAD (140 atoms): 204 s on 16 vCPUs (AMD EPYC).", "r²SCAN+rVV10 relaxation of a slab, 5 runs (68 to 140 atoms): 77 to 679 s each on 16 vCPUs (AMD EPYC, Intel Xeon)."]}